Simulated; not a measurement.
{"formula": "Pr3UO6Cl3", "space_group": "P6_3/m", "property": "elastic stiffness", "method": {"name": "r²SCAN, from the stresses under strains of about 1% with the atoms relaxed, at 0 K", "program": "our DFT code", "known_error": "In our tests of r²SCAN on semiconductors and insulators without moments, the bulk modulus was typically 6% from the measured one (167 crystals), and the shear modulus 4%, mostly too high (57)."}, "notes": ["The constants are the independent ones, in Voigt's notation, with x along a and y in the plane of a and b.", "The first three moduli are a polycrystal's, as Hill's means of Reuss's and Voigt's bounds, and they give the sound speeds and the Debye temperature. The hydrostatic bulk modulus is a single crystal's, in the limit of zero pressure. The minimum conductivity is Cahill's estimate of what vibrations alone would carry in the same solid fully disordered, at high temperature, and isn't the crystal's.", "An elastically stable crystal can still have unstable vibrations.", "With 4f held in the core, any softening from those electrons' order or their response to a strain is left out. In our tests on 19 such crystals of trivalent lanthanides, eight of them elements, the bulk modulus was typically 4% from the measured one.", "The values leave out spin–orbit coupling.", "The remaining notes are on the crystal's structure and ground state.", "Pr is calculated as trivalent, with its 4f electrons held in the core, so their moment and levels are left out. Its PAW file is pslibrary's, regenerated with an added f projector that was set by agreement with VASP.", "Pr's filled 4f level can really lie above the anions' bands, and narrow the gap greatly.", "Where empty 5f levels set the gap, that in r²SCAN can be far narrower than a hybrid functional's, and we haven't tested it against measurement.", "With spin–orbit coupling a gap in r²SCAN is usually too narrow, so it needn't be nearer the real one than the gap without.", "The ground state's values with spin–orbit coupling are our DFT code's without it, plus the changes that VASP finds in r²SCAN, since our DFT code can't add it with our PAW files that hold 4f electrons in the core."], "caution": "The crystal's structure or ground state is in some doubt; see the notes after the results.", "values": {"bulk_modulus_GPa": 91.2, "shear_modulus_GPa": 46.0, "young_modulus_GPa": 118, "poisson_ratio": 0.28, "elastically_stable": true, "elastic_constants_GPa": {"C11": 143, "C12": 63.7, "C13": 52.2, "C33": 204, "C44": 43.9}, "density_g_per_cm3": 6.6, "hydrostatic_bulk_modulus_GPa": 90.5, "bulk_modulus_bounds_GPa": [90.5, 91.8], "shear_modulus_bounds_GPa": [45.1, 47.0], "universal_anisotropy_index": 0.23, "bulk_over_shear_modulus": 1.98, "young_moduli_along_x_y_z_GPa": [110, 110, 178], "linear_compressibilities_along_x_y_z_per_TPa": [4.13, 4.13, 2.79], "longitudinal_sound_speed_km_per_s": 4.81, "transverse_sound_speed_km_per_s": 2.64, "mean_sound_speed_km_per_s": 2.94, "debye_temperature_K": 343, "minimum_lattice_thermal_conductivity_W_per_m_K": 0.86}, "structure": {"cell": {"a": 9.475, "c": 5.587}, "sites": [["Pr", "6h", 0.4042, 0.0908, 0.25], ["U", "2c", "1/3", "2/3", 0.25], ["O", "12i", 0.1521, 0.517, 0.0074], ["Cl", "6h", 0.0581, 0.8099, 0.25]], "relaxed_in": "r²SCAN", "starting_structure": "a calculated one from the Materials Project"}, "ground_state": {"method": "r²SCAN", "program": "our DFT code", "energy_above_hull_meV_per_atom": 0, "magnetic_order_without_4f_moments": "none"}, "notes_on_the_results": {"notes": ["The remaining notes are on the crystal's structure and ground state.", "The ground state's band edges weren't searched for again with spin–orbit coupling, so its gap with that may be too wide."]}, "run_times": {"this_property": ["Our DFT code, r²SCAN relaxation in a fixed cell for the elastic constants, 5 runs (26 atoms, 54 k-points): from 34 s (3 steps) to 2.0 min (6 steps) on 16 vCPUs (AMD EPYC), summing to 6.3 min."]}}